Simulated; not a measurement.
{"property": "adsorption energy", "adsorbate": "H", "adsorbate_name": "hydrogen atom", "adsorbate_formula": "H", "surface": "bare Cu(110)", "series": ["Adsorption of single atoms on bare Cu(110), changing the element", "Adsorption of H on bare Cu, changing the face"], "definition": "The energy of the slab with one adsorbate, less those of the relaxed clean slab and the free adsorbate, so that a negative one means binding. It has no zero-point, thermal or spin–orbit term.", "method": "Plane-wave PAW DFT, with a dipole correction and Gaussian smearing of 0.2 eV, extrapolated to none. r²SCAN+rVV10 relaxed the slabs at a cutoff of 570 eV with a shifted 2×2 mesh, and their energies are single points with a shifted 4×4 mesh. rev-vdW-DF2, vdW-DF2 and RPBE each relaxed the lowest structure and its references again, with no search of its own (so a looser form may be lower in it) and with the slab scaled to its own lattice, at 510 eV (570 for vdW-DF2). The free adsorbate is in a box, at Γ with 0.01 eV of smearing. The DFT code's cutoffs are the middle of a smooth edge, and its single points have its search for lower electronic states. The slab's runs have no spin, and that with the adsorbate was tested for a magnetic state.", "slab": "The slab was cut from the bulk crystal, with 6 atomic layers. The lowest 2 are held at the bulk's places. Its cell has 72 Cu, and one adsorbate on one side, which is 0.93 per nm².", "search": "The learned potential PET-MAD with D3 and another learned potential proposed poses from 128 starts and 8 further moves. DFT took a few steps in 6 trials, and went on to relax 3. The search didn't look for reactions with the surface or for sites beneath it, which may lie lower. Starts were put in contact, so a barrier may lie between the gas and a structure here.", "known_errors": "Against 21 measured energies of atoms, CH₃, CO and NO on late transition metals, most at a higher coverage than ours, r²SCAN+rVV10 failed our check. It missed them by 0.55 eV on average (23% of their mean), always binding too strongly, and changes between like cases by 0.14 eV (38%). The other methods' errors in the energies were 20% in rev-vdW-DF2, 8% in vdW-DF2 and 8% in RPBE. For CO and NO alone r²SCAN+rVV10's error was 51%, and it put CO on another site on 4 of 5 metals where it is measured on top. Against the RPA on its own structures, on Cu, Ru, Mo and TiN, r²SCAN+rVV10 bound molecules more strongly by 0.42 eV on average (44%, in 38 cases), and atoms and radicals by 0.45 eV (12%, in 17). rev-vdW-DF2 did so by 21% and 13%. In 70 random cases, two searches that were at least as thorough as this one differed by over 0.05 eV in five (by up to 1.2 eV, or about 50%), and in a sixth only one of them found a minimum with the molecule whole. So a lower structure is missed in a few per cent or more. In 25 cases, 1.3 to 2 times the area moved the energy by 0.02 eV on average (1%), and 0.19 at most. On ten metallic faces two more held layers moved CO's and O's energies by 0.06 eV on average (2%), and by 0.13 at most.", "adsorption_energy_eV": {"r²SCAN+rVV10": -2.65, "rev-vdW-DF2": -2.59, "vdW-DF2": -2.41, "RPBE": -2.35}, "agreement": "The 4 functionals agree on the sign. They span 0.30 eV, or 11% of r²SCAN+rVV10's value.", "the_same_from_half_of_H2_eV": {"r²SCAN+rVV10": -0.31, "rev-vdW-DF2": -0.16, "vdW-DF2": 0.03, "RPBE": -0.06}, "in_r²SCAN+rVV10": {"geometry": {"about": "A bond here is a distance within 0.4 Å of the sum of two covalent radii, or 0.3 Å with H.", "binding": "It is bonded to 2 Cu of the surface.", "bonds_to_the_surface": {"adsorbate H to surface Cu": {"ang": [1.63, 1.63], "bond_index_ICOBI": [0.26, 0.26]}}, "height_of_its_lowest_H_over_the_outermost_Cu_ang": 1.14, "largest_move_in_the_slab_but_for_H_ang": {"Cu": 0.07}, "shortest_distance_to_its_periodic_images_ang": 10.07}, "parts_of_the_energy_eV": {"straining_the_slab": 0.04, "joining_the_two_in_those_shapes": -2.69}, "rVV10's_term_within_the_whole_eV": -0.03, "bader_charges_e": {"net_on_the_adsorbate's_atoms": -0.3, "at_its_closest_bonds_before_and_after": {"surface Cu": [0.0, 0.13]}}, "work_function_clean_and_covered_eV": [4.53, 4.6], "d_band_centre_of_the_clean_site_from_the_fermi_level_eV": {"Cu": -2.43}, "moments_muB": {"free_adsorbate": 1.0, "clean_slab": 0.0, "slab_with_the_adsorbate": 0.0, "of_which_on_the_adsorbate_by_hirshfeld": 0.0}, "vibrations": {"about": "Harmonic and unscaled. The slab is fixed. Modes against the surface are rough, and those under 100 cm⁻¹ aren't listed.", "adsorbed_per_cm": [1286, 1182, 269], "change_of_zero_point_energy_on_adsorption_eV": 0.17}, "other_relaxed_structures": [{"binding": "It is bonded to 3 Cu of the surface, in a hollow with no atom of the next layer beneath it.", "closest_bonds": ["adsorbate H to surface Cu, 1.69 Å", "adsorbate H to surface Cu, 1.69 Å"], "energy_from_the_same_zero_eV": -2.63}, {"binding": "It is bonded to 4 Cu of the surface.", "closest_bonds": ["adsorbate H to surface Cu, 1.81 Å", "adsorbate H to surface Cu, 1.81 Å"], "energy_from_the_same_zero_eV": -2.53}], "structure": {"about": "In Å, from the slab's nearest atom, with z along the outward normal.", "cell_ang": [[10.07, 0.0, 0.0], [0.0, 10.681, 0.0], [0.0, 0.0, 23.0]], "adsorbate": ["H 1.23 0.00 1.08"], "nearest_atoms_of_the_slab": ["Cu 0.00 0.00 0.00", "Cu 2.46 0.00 0.00", "Cu 1.23 -1.79 -1.22", "Cu 1.23 1.79 -1.22", "Cu -0.03 0.00 -2.49", "Cu 2.49 0.00 -2.49", "Cu -1.28 -1.77 -1.20", "Cu 3.74 -1.77 -1.20", "Cu -1.28 1.77 -1.20", "Cu 3.74 1.77 -1.20"]}}, "as_the_other_functionals_relaxed_it": {"rev-vdW-DF2": {"lattice_longer_by_percent": 1.3, "bond_from_its_H_to_Cu_ang": 1.65}, "vdW-DF2": {"lattice_longer_by_percent": 5.4, "bond_from_its_H_to_Cu_ang": 1.67}, "RPBE": {"lattice_longer_by_percent": 3.2, "bond_from_its_H_to_Cu_ang": 1.66}}, "orbital_levels_from_the_vacuum_eV": {"about": "An empty level within 1.2 eV of the vacuum is left out.", "r²SCAN+rVV10": {"free_adsorbate": {"highest_filled": -7.98}}}, "runs_below": "They are those on the slab with its adsorbate, and any that ran out of memory. The references' had like inputs, and are left out with their warnings. The first steps were stopped after six on purpose, which the DFT code can call a failure.", "run_times": ["relaxations with a learned potential, and not DFT (73 atoms): 5 s on one shared H100.", "search for poses with the learned potential PET-MAD-S 1.6.0 and D3 (73 atoms): 223 s on 16 vCPUs (Intel Xeon).", "r²SCAN+rVV10 first steps from several poses in the DFT code, 2 runs (73 atoms): 325 to 377 s each on 8 vCPUs (AMD EPYC).", "r²SCAN+rVV10 forces at displaced structures, for vibrations, in the DFT code (73 atoms): 297 s on 8 vCPUs (AMD EPYC).", "r²SCAN+rVV10 single point (73 atoms): 479 s on 32 vCPUs (AMD EPYC).", "r²SCAN+rVV10 single point, 2 runs (73 atoms): 188 to 285 s each on 16 vCPUs (AMD EPYC, Intel Xeon).", "rev-vdW-DF2 relaxation (73 atoms): 64 s on 8 vCPUs (AMD EPYC).", "rev-vdW-DF2 single point (73 atoms): 411 s on 16 vCPUs (Intel Xeon).", "vdW-DF2 relaxation (73 atoms): 82 s on 8 vCPUs (AMD EPYC).", "vdW-DF2 single point (73 atoms): 248 s on 16 vCPUs (Intel Xeon).", "RPBE relaxation (73 atoms): 52 s on 8 vCPUs (AMD EPYC).", "RPBE single point (73 atoms): 409 s on 16 vCPUs (Intel Xeon)."]}